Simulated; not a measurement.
{"formula": "HfNi2B4", "space_group": "Immm", "property": "plasma frequency and Fermi velocity", "method": {"name": "r²SCAN", "program": "The DFT code and BoltzTraP2 26.3.1", "known_error": "In our tests on 28 metals, its plasma frequencies missed the measured ones by 13% in the median and were mostly too high, most of all in the magnets Fe and FeSn, at 1.7 and 2.6 times the measured."}, "notes": ["BoltzTraP2 interpolated the bands from 484 irreducible k-points. The sums over the Fermi surface are at 300 K, without spin–orbit coupling. The plasma frequency is Drude's, unscreened. All electrons are taken to have one mean free path λ, which isn't calculated. Correlations that make electrons heavier are left out.", "These are the figures of the magnetic order that is given, and can change much with that order."], "caution": "The crystal's structure or ground state is in some doubt; see the notes after the results.", "structure": {"cell": {"a": 3.055, "b": 3.262, "c": 12.513}, "sites": [["Hf", "2a", 0, 0, 0], ["Ni", "4j", 0.5, 0, 0.1905], ["B", "4i", 0, 0, 0.425], ["B", "4j", 0.5, 0, 0.3528]], "relaxed_in": "r²SCAN", "starting_structure": "a calculated one from the Alexandria database"}, "values": {"plasma_frequency_eV": 3.57, "rms_fermi_velocity_1e5_m_per_s": 3.24, "resistivity_times_mean_free_path_1e-16_ohm_m2": 14.7, "lowest_plasma_frequency_eV": 3.2, "highest_plasma_frequency_eV": 3.79, "resistivity_times_mean_free_path_along_best_axis_1e-16_ohm_m2": 12.9, "resistivity_times_mean_free_path_along_worst_axis_1e-16_ohm_m2": 18.1, "spin_polarisation_of_current_percent": 9}, "ground_state": {"method": "r²SCAN", "program": "dft", "energy_above_hull_meV_per_atom": 106, "magnetic_order": "ferromagnetic", "kind_of_order_is_decided_in_this_method": false}, "notes_on_the_results": {"notes": ["The plasma frequency is 3.79 eV along b, 3.69 along c and 3.20 along a, with a root mean square of 3.57.", "The resistivity times λ is 12.9 × 10⁻¹⁶ Ω m² along b, 14.0 along c and 18.1 along a, with a harmonic mean of 14.7.", "The mean plasma frequency is 2.63 eV for the majority spin and 2.41 eV for the minority spin, which add in squares. In these sums the two spins have 0.19 and 0.23 states per eV and atom, with root-mean-square velocities of 3.55 and 2.96 × 10⁵ m/s. With one relaxation time, the current's spin polarisation is 9%, in favour of the majority spin.", "The remaining notes are on the crystal's structure and ground state.", "The magnetic order is undecided, since the lowest states are too close to rank with confidence. DFT often gives a metal weak moments that the real one lacks, so this one's may not be real."]}, "run_times": {"this_property": ["r²SCAN single point with band energies, 3 runs (7 atoms, 1,600 k-points, spin-polarised): from 17 s (bands at 192 k-points) to 21 s (bands at 320 k-points) on 16 vCPUs (Intel Xeon), summing to 59 s.", "BoltzTraP2, band interpolation and Boltzmann transport, 2 runs (7 atoms, 7 bands): 7 s (484 irreducible k-points) and 8 s (192 irreducible k-points) on 4 vCPUs (AMD EPYC).", "Together these used 17 vCPU-minutes."]}}